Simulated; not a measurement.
{"formula": "LiFeO2", "space_group": "R-3m", "property": "band gap and magnetic moments under pressure", "method": {"name": "r²SCAN+U (U = 2.5 eV on Fe), from cells of slightly less and more volume with the shape and atoms relaxed, at 0 K", "program": "dft", "known_error": "In our tests of r²SCAN on nine mostly stiff crystals without moments, the gap's dE/d ln V was on average 1.0 eV from the measured one and its dE/dP 7 meV per GPa, though a soft crystal's error per GPa can be many times that, and those tests say nothing of a magnet's slopes."}, "notes": ["The remaining notes are on the crystal's structure and ground state.", "A real form can lie above another if it is made at high pressure or temperature. DFT can also misrank two forms, as r²SCAN puts rutile above anatase, and hcp Co above bcc.", "In our tests on oxides, the gap in r²SCAN with a U missed measured ones by 0.5 eV on average, and was about as often too wide as too narrow.", "r²SCAN+U can choose the wrong magnetic order, or give one to a crystal that really has none."], "caution": "The crystal's structure or ground state is in some doubt; see the notes after the results.", "structure": {"cell": {"a": 2.956, "c": 14.511}, "sites": [["Li", "3a", 0, 0, 0], ["Fe", "3b", 0, 0, 0.5], ["O", "6c", 0, 0, 0.2435]], "relaxed_in": "r²SCAN+U (U = 2.5 eV on Fe)", "starting_structure": "a calculated one from the Materials Project"}, "values": {"gap_slope_with_pressure_meV_per_GPa": -11.0, "gap_slope_with_log_volume_eV": 1.39, "least_direct_gap_slope_with_log_volume_eV": 1.14, "log_moment_slope_with_log_volume": 0.01, "hydrostatic_bulk_modulus_GPa": 127}, "measured": ["Measured on LiFeO2 (disordered rock salt, Fm-3m): bulk modulus 152.8 GPa (300 K, synchrotron powder XRD)."], "ground_state": {"method": "r²SCAN+U", "program": "dft", "energy_above_hull_meV_per_atom": 27, "band_gap_eV": 1.84, "magnetic_order": "antiferromagnetic"}, "notes_on_the_results": {"notes": ["With 2% less and more volume (steps of 0.02 in ln V), and the shape and atoms relaxed, in the same magnetic order, the pressure changes by +2.64 and −2.42 GPa, which is a bulk modulus of 127 GPa. Each 1% of volume changes a by 0.26% and c by 0.49%.", "The r²SCAN+U gap changes by −28 meV when squeezed and by +27 meV when stretched, so dE/d ln V is 1.39 eV and dE/dP is −11.0 meV per GPa.", "The least direct gap changes by −24 meV when squeezed and by +22 meV when stretched, so its dE/d ln V is 1.14 eV and its dE/dP is −9.0 meV per GPa.", "The integral of the spin density's size, which is 1.25 μB per atom, changes by −0.03% when squeezed and by +0.03% when stretched, so d ln m/d ln V is 0.01.", "The remaining notes are on the crystal's structure and ground state.", "The crystal lies 27 meV per atom above another structure of this formula, one from the Materials Project in space group I4_1/amd."]}, "run_times": {"this_property": ["r²SCAN+U relaxation in a fixed cell, 5 runs (8 atoms, 675 k-points, spin-polarised): from 5 s (3 steps) to 11 s (2 steps) on 16 vCPUs, summing to 34 s.", "r²SCAN+U single point with band energies, 3 runs (8 atoms, 675 k-points, bands at 43 k-points, spin-polarised): 18 s each on 4 vCPUs (Intel Xeon), summing to 54 s.", "Together these used 13 vCPU-minutes."]}}